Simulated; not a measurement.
{"formula": "PtSe", "space_group": "P4_2/mmc", "property": "Seebeck coefficient against doping and temperature", "of": {"carriers": "electrons"}, "method": {"name": "Boltzmann equation at a constant relaxation time, on HSE06's bands with spin–orbit coupling, as our own script fitted them to its levels and r²SCAN's", "program": "The DFT code and BoltzTraP2 26.3.1", "known_error": "In our tests on 16 doped crystals with gaps under 1 eV in r²SCAN, it missed 66 measured coefficients by 20 μV/K in the median, and nine in ten by under 70."}, "notes": ["BoltzTraP2 interpolated the bands from 329 k-points that symmetry leaves distinct, and misses further points near the edges by about 1 meV.", "Each mass is that of one parabolic band with as many electrons and the same conductivity or Seebeck coefficient. Those are of the electrons alone, and count the undoped crystal's own among them.", "The values without an axis are for grains of all orientations side by side.", "While one sign of carrier conducts, the coefficient depends on how the relaxation time changes with energy, and not on its length. The second set of values has scattering in proportion to the density of states, which in doped crystals missed measurements by more, nearly always falling short, and sometimes had the wrong sign.", "Doping only moves the Fermi level in the static crystal's bands, which is crude at 10²¹ per cm³. Phonon drag and polarons are left out, and whether the crystal can be so doped or so heated isn't calculated.", "The remaining notes are on the crystal's structure and ground state.", "The ground state's two gaps alone don't show whether spin–orbit coupling has inverted the bands."], "caution": "Some of these results are doubtful; see the notes after them.", "values": {"net_doping_per_cm3": [1e+18, 1e+19, 1e+20, 1e+21], "seebeck_coefficient_microvolt_per_K": {"300 K": [-464, -270, -104, -41], "600 K": [-564, -368, -187, -78], "900 K": [-571, -438, -252, -110]}, "seebeck_coefficient_with_scattering_by_density_of_states_microvolt_per_K": {"300 K": [-418, -227, -76, -22], "600 K": [-509, -313, -134, -40], "900 K": [-548, -366, -180, -57]}, "seebeck_coefficient_by_axis_microvolt_per_K": {"a": {"300 K": [-464, -270, -104, -40], "600 K": [-564, -367, -186, -76], "900 K": [-590, -436, -250, -108]}, "c": {"300 K": [-464, -270, -104, -42], "600 K": [-565, -368, -188, -81], "900 K": [-545, -440, -255, -113]}}, "conductivity_over_relaxation_time_1e18_per_ohm_m_s": {"300 K": [0.036, 0.36, 3.7, 49], "600 K": [0.037, 0.37, 3.8, 49], "900 K": [0.043, 0.4, 4.1, 48]}, "conductivity_over_relaxation_time_by_axis_1e18_per_ohm_m_s": {"a": {"300 K": [0.032, 0.32, 3.2, 42], "600 K": [0.033, 0.33, 3.4, 42], "900 K": [0.037, 0.35, 3.6, 41]}, "c": {"300 K": [0.044, 0.44, 4.5, 62], "600 K": [0.046, 0.46, 4.7, 62], "900 K": [0.054, 0.49, 5.0, 62]}}, "undoped_seebeck_coefficient_microvolt_per_K": {"600 K": 119, "900 K": 26}, "undoped_seebeck_coefficient_with_scattering_by_density_of_states_microvolt_per_K": {"600 K": -600, "900 K": -461}, "undoped_seebeck_coefficient_by_axis_microvolt_per_K": {"a": {"600 K": -191, "900 K": -136}, "c": {"600 K": 377, "900 K": 180}}, "undoped_conductivity_over_relaxation_time_1e18_per_ohm_m_s": {"600 K": 0.00026, "900 K": 0.016}, "undoped_conductivity_over_relaxation_time_by_axis_1e18_per_ohm_m_s": {"a": {"600 K": 0.00018, "900 K": 0.012}, "c": {"600 K": 0.00042, "900 K": 0.025}}, "undoped_carriers_of_each_sign_per_cm3": {"600 K": 3300000000000000.0, "900 K": 2.1e+17}, "fermi_level_above_the_conduction_band_bottom_eV": {"300 K": [-0.07, -0.01, 0.09, 0.4], "600 K": [-0.2, -0.08, 0.07, 0.39], "900 K": [-0.35, -0.17, 0.03, 0.37]}, "conductivity_mass_in_electron_masses": {"300 K": [0.78, 0.78, 0.77, 0.58], "600 K": [0.76, 0.76, 0.74, 0.58], "900 K": [0.71, 0.71, 0.7, 0.58]}, "seebeck_mass_in_electron_masses": {"300 K": [0.8, 0.8, 0.81, 1.4], "600 K": [0.86, 0.87, 0.92, 1.4], "900 K": [1.0, 1.0, 1.1, 1.3]}, "highest_power_factor_over_relaxation_time_1e10_W_per_m_K2_s": {"300 K": 8.4, "600 K": 30, "900 K": 58}, "doping_at_that_power_factor_per_cm3": {"300 K": 8e+20, "600 K": 1e+21, "900 K": 1e+21}, "seebeck_coefficient_at_that_power_factor_microvolt_per_K": {"300 K": -49, "600 K": -78, "900 K": -110}, "with_a_coefficient_of_at_least_100_microvolt_per_K": {"highest_power_factor_over_relaxation_time_1e10_W_per_m_K2_s": {"300 K": 4.0, "600 K": 27}, "doping_at_that_power_factor_per_cm3": {"300 K": 7e+19, "600 K": 6e+20}, "seebeck_coefficient_at_that_power_factor_microvolt_per_K": {"300 K": -121, "600 K": -102}}, "gap_of_these_bands_eV": 1.07}, "structure": {"cell": {"a": 3.669, "c": 6.432}, "sites": [["Pt", "2c", 0, 0.5, 0], ["Se", "2e", 0, 0, 0.25]], "relaxed_in": "r²SCAN", "starting_structure": "a calculated one, made by putting other elements into a structure from the Materials Project or the Crystallography Open Database and relaxing it with the learned potential PET-OMat"}, "ground_state": {"method": "r²SCAN", "program": "dft", "energy_above_hull_meV_per_atom": 17, "magnetic_order": "none"}, "notes_on_the_results": {"notes": ["The bands are r²SCAN's, corrected by a fit to HSE06's own levels at 52 k-points. Near the edges the fit misses a point that is left out of it by about 5 meV, on average.", "The bands have a gap of 1.07 eV, against a gap of 0.29 eV in r²SCAN with spin–orbit coupling.", "Within 0.3 eV of their bottom, the conduction bands have minima at M (one valley) and at a point near k = (0.27, 0, 0.5) (4 valleys, 0.23 eV higher). Here k is in the reciprocal axes of the conventional cell. Valleys with a barrier of under 15 meV between them count as one.", "The undoped crystal's own electrons and holes change the coefficient by 10 μV/K or more up to 10¹⁸ per cm³ at 900 K, and the second set's often at heavier doping and lower temperature too. Those values hang on the gap, and on giving electrons and holes the same relaxation time.", "The undoped values hang on the gap, and the coefficient above all on the assumption that electrons and holes have the same relaxation time. At 600 and 900 K the two sets disagree even in its sign, so the bands alone don't settle it. At 600 K they hold only for a perfect crystal, since a real one's defects can outnumber so few carriers. At 600 K the coefficient can be tens of μV/K off, since the sums count no state over 18 kT from the Fermi level. At 300 K the gap is too wide for the sums to give them.", "The highest power factor is sought among the dopings of 10¹⁷ to 10²¹ per cm³ that give the coefficient the carriers' own sign, and leave the Fermi level within 0.5 eV of the gap. At 600 and 900 K it is still rising at one of those limits. At 300 and 600 K its coefficient is under 100 μV/K in size, so the carriers' own conduction of heat would leave a poor thermoelectric.", "The remaining notes are on the crystal's structure and ground state.", "In r²SCAN, a gap as narrow as this crystal's is often half the real one, or less."]}, "run_times": {"this_property": ["r²SCAN+SOC single point with band energies, 6 runs (4 atoms, 192 k-points): from 9 s (bands at 17 k-points) to 16 s (bands at 50 k-points) on 4 vCPUs (AMD EPYC), summing to 69 s.", "r²SCAN+SOC single point with band energies, 2 runs (4 atoms, 192 k-points): 12 s (bands at 138 k-points) and 21 s (bands at 202 k-points) on 16 vCPUs (AMD EPYC).", "Gaussian-process model of a hybrid's correction to the bands, 3 runs: 2 to 3 s each on 4 vCPUs (AMD EPYC), summing to 7 s.", "HSE06+SOC single point with band energies, 2 runs (4 atoms, 75 k-points, light settings): 46 s (bands at 22 k-points) and 51 s (bands at 18 k-points) on 16 vCPUs (AMD EPYC).", "BoltzTraP2, band interpolation and Boltzmann transport (4 atoms, 6 bands, 329 irreducible k-points): 31 s on 4 vCPUs (AMD EPYC).", "BoltzTraP2, band interpolation and search for valleys (4 atoms, 6 bands, 329 irreducible k-points): 26 s on 4 vCPUs (AMD EPYC).", "Together these used 44 vCPU-minutes."]}}